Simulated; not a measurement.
{"formula": "SrZn2WN4", "space_group": "I-42m", "property": "Raman spectrum", "method": {"name": "harmonic modes at Γ, from force constants, Born charges and Raman tensors by perturbation theory in r²SCAN, with Placzek's formula for a powder's areas at 532 nm and 300 K, off resonance", "program": "The DFT code, with our own scripts for the modes, their symmetries and their areas", "known_error": "In our tests on 40 insulators, half of 110 measured Raman lines were met within 1.4%, and nine in ten within 7%; the line of largest area was the one that is measured strongest in 8 of 10 crystals (whose spectra we took from memory), and no efficiency was set against a measured one."}, "notes": ["Strongest means of largest area. Widths aren't calculated, and a narrow line may stand taller.", "Only a few kinds of bond are examined in naming a mode's motion, so it may also stretch others.", "Polar modes are given at their transverse frequencies, with only the Raman area that is scattered within about 15 cm⁻¹ of those. Their longitudinal and oblique waves scatter at other frequencies, and are left out of the lines, the total and the shares.", "Stability away from Γ wasn't calculated.", "The values leave out spin–orbit coupling.", "The remaining notes are on the crystal's structure and ground state.", "The gap in r²SCAN is typically 20 to 30% too narrow, by our tests."], "caution": "Some of these results are doubtful; see the notes after them.", "structure": {"cell": {"a": 5.345, "c": 7.589}, "sites": [["Sr", "2a", 0, 0, 0], ["Zn", "4d", 0, 0.5, 0.25], ["W", "2b", 0, 0, 0.5], ["N", "8i", 0.1998, 0.1998, 0.3548]], "relaxed_in": "r²SCAN", "starting_structure": "a calculated one from the Alexandria database"}, "values": {"lines_allowed_by_symmetry": 14, "strongest_line_cm-1": 895, "strongest_line_percent_of_area": 60, "strongest_line_efficiency_1e-9_per_cm_per_sr": 1400, "total_efficiency_1e-9_per_cm_per_sr": 2400, "lines": [{"frequency_cm-1": 130, "symmetry": "B2", "area_percent_of_strongest": 2, "kinetic_energy_and_motion": "Sr 72%, W 23%"}, {"frequency_cm-1": 137, "symmetry": "B1", "area_percent_of_strongest": 7, "kinetic_energy_and_motion": "Zn 100%"}, {"frequency_cm-1": 169, "symmetry": "E", "area_percent_of_strongest": "<1", "kinetic_energy_and_motion": "Sr 50%, Zn 43%"}, {"frequency_cm-1": 171, "symmetry": "B2", "area_percent_of_strongest": 2, "kinetic_energy_and_motion": "Zn 71%, W 17%"}, {"frequency_cm-1": 173, "symmetry": "E", "area_percent_of_strongest": 2, "kinetic_energy_and_motion": "Zn 49%, W 29%, Sr 19%"}, {"frequency_cm-1": 193, "symmetry": "E", "area_percent_of_strongest": 6, "kinetic_energy_and_motion": "Zn 75%, W 18%"}, {"frequency_cm-1": 321, "symmetry": "E", "area_percent_of_strongest": "<1", "kinetic_energy_and_motion": "N 93%"}, {"frequency_cm-1": 399, "symmetry": "B2", "area_percent_of_strongest": 3, "kinetic_energy_and_motion": "N 86%"}, {"frequency_cm-1": 407, "symmetry": "A1", "area_percent_of_strongest": 29, "kinetic_energy_and_motion": "N 100%"}, {"frequency_cm-1": 444, "symmetry": "B1", "area_percent_of_strongest": 13, "kinetic_energy_and_motion": "N 100%"}, {"frequency_cm-1": 446, "symmetry": "E", "area_percent_of_strongest": 3, "kinetic_energy_and_motion": "N 91%"}, {"frequency_cm-1": 698, "symmetry": "B2", "area_percent_of_strongest": 1, "kinetic_energy_and_motion": "N 93%; stretches W–N"}, {"frequency_cm-1": 729, "symmetry": "E", "area_percent_of_strongest": "<1", "kinetic_energy_and_motion": "N 92%; stretches W–N"}, {"frequency_cm-1": 895, "symmetry": "A1", "area_percent_of_strongest": 100, "kinetic_energy_and_motion": "N 100%; stretches W–N"}], "optical_modes_by_where_symmetry_allows_them": {"Raman": "2A1 + 2B1", "Raman and infrared": "4B2 + 6E", "neither Raman nor infrared": "A2"}, "mean_electronic_permittivity": 6.52}, "ground_state": {"method": "r²SCAN", "program": "dft", "energy_above_hull_meV_per_atom": 65, "magnetic_order": "none"}, "notes_on_the_results": {"notes": ["In the vibration at 895 cm⁻¹, with the largest move of an atom taken as 0.1 Å, the first-order changes of length include +0.10 Å for W–N (1.87 Å long), −0.04 Å for Zn–N (2.08 Å long) and −0.05 Å for Sr–N (2.52 Å long).", "With a least direct gap of only 2.38 eV in r²SCAN, the Raman strengths are rough, and in our test a gap of 1.2 eV gave ZnO the wrong strongest line. They grow fast as a gap narrows, so any error in the gap shows in them, and a laser of 2.33 eV that is near the real gap, or above it, gives other strengths, by resonance."]}, "run_times": {"this_property": ["r²SCAN DFPT Γ-point phonons, permittivity and Born charges with their ground state (8 atoms, 5×5×5 k-mesh, further k-points of its own for the field's response): 29 s on 16 vCPUs (Intel Xeon).", "r²SCAN DFPT Raman tensors and χ⁽²⁾ with their ground state (8 atoms, 5×5×5 k-mesh, further k-points of its own for the field's response): 63 s on 16 vCPUs (Intel Xeon).", "Together these used 25 vCPU-minutes."]}}